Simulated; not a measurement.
{"formula": "Cs3Ca2PuCl9", "space_group": "P-3m1", "property": "electric field gradients and quadrupole couplings", "method": {"name": "r²SCAN+U (U = 1 eV on Pu)", "program": "dft", "known_error": "In our tests on 74 crystals, none a known magnet or with a U, 83 quadrupole couplings lay typically 10% from the measured ones, but small ones can be far off, and in four salts with nearly degenerate d orbitals Fe's Mössbauer splittings were mostly 1.6 to 3 times too large."}, "notes": ["The gradients are for atoms at rest. Vzz is the tensor's principal value of largest size. A coupling is the size of eQVzz/h, for the isotope's tabulated quadrupole moment Q (Stone, IAEA, INDC(NDS)-0833, 2021). A site's number counts its element's sites in the structure's order.", "Spin–orbit coupling is left out, which can move the gradients at and beside Pu. In our tests it moved some heavy elements' by next to nothing, and Bi's in Bi₂Se₃ by over half.", "The gradients are those of the magnetic state, whose order, uneven filling of the orbitals or slight distortion can give a site a gradient or an asymmetry that the structure's symmetry forbids. Where it makes a site's atoms differ, the largest is given. An NQR line leaves out the hyperfine field of that order, which would split it.", "The remaining notes are on the crystal's structure and ground state.", "In our tests, r²SCAN+U put plutonium's dihalides, Pu₂Cl₅ and Pu₂Br₅ 40 to 110 meV per atom below mixtures of the metal and the trihalide. That is doubtful, since a study of the phase diagram of Pu and PuCl₃ found no lower chloride (Los Alamos report LADC-5728).", "With spin–orbit coupling a gap in r²SCAN+U is usually too narrow, so it needn't be nearer the real one than the gap without.", "r²SCAN+U can choose the wrong magnetic order, or give one to a crystal that really has none."], "caution": "The crystal's structure or ground state is in some doubt; see the notes after the results.", "structure": {"cell": {"a": 7.769, "c": 9.509}, "sites": [["Cs", "1a", 0, 0, 0], ["Cs", "2d", "1/3", "2/3", 0.332], ["Ca", "2d", "1/3", "2/3", 0.8397], ["Pu", "1b", 0, 0, 0.5], ["Cl", "3e", 0.5, 0, 0], ["Cl", "6i", 0.1712, 0.8288, 0.6726]], "relaxed_in": "r²SCAN+U (U = 1 eV on Pu)", "starting_structure": "a calculated one from the Alexandria database"}, "values": {"sites": {"Cs1": {"Vzz_1e21_V_per_m2": 0.41, "asymmetry": 0.0, "isotope": "133Cs", "quadrupole_coupling_size_MHz": 0.034, "highest_NQR_line_MHz": 0.007}, "Cs2": {"Vzz_1e21_V_per_m2": -0.102, "asymmetry": 0.0, "isotope": "133Cs", "quadrupole_coupling_size_MHz": 0.0084, "highest_NQR_line_MHz": 0.0018}, "Ca": {"Vzz_1e21_V_per_m2": 0.039, "asymmetry": 0.0, "isotope": "43Ca", "quadrupole_coupling_size_MHz": 0.038, "highest_NQR_line_MHz": 0.008}, "Pu": {"Vzz_1e21_V_per_m2": null}, "Cl1": {"Vzz_1e21_V_per_m2": 3.4, "asymmetry": 0.0, "Vzz_axis": "towards a neighbouring Ca", "isotope": "35Cl", "quadrupole_coupling_size_MHz": 6.72, "highest_NQR_line_MHz": 3.36}, "Cl2": {"Vzz_1e21_V_per_m2": 2.89, "asymmetry": 0.05, "Vzz_axis": "along its bonds to Ca and Pu", "isotope": "35Cl", "quadrupole_coupling_size_MHz": 5.72, "highest_NQR_line_MHz": 2.86}}}, "ground_state": {"method": "r²SCAN+U", "program": "dft", "energy_above_hull_meV_per_atom": 4, "magnetic_order": "ferromagnetic", "kind_of_order_is_decided_in_this_method": false}, "notes_on_the_results": {"notes": ["In 10²¹ V/m², Vzz comes out as −0.52 (asymmetry 0.00) at Pu. That isn't given as a value, since the f shell may be partly filled, and this calculation can't be relied on for which of its orbitals are filled.", "By Löwdin's projections, Cl1's p orbital along the axis of Vzz holds 1.81 electrons, and the two across it 1.87 each on average; Cl2's p orbital along the axis of Vzz holds 1.79 electrons, and the two across it 1.85 each on average. These counts move charge from anions to cations, so they compare only between sites with like neighbours, and to about 0.03 electron. In our tests an imbalance of under 0.2 electron followed the gradient poorly.", "The remaining notes are on the crystal's structure and ground state.", "The lowest calculated mixture of competing phases rests on the fitted energy of Pu, with which that metal's compounds can be off by 1 eV for each of its atoms. Alloys and other metal-rich compounds of Pu are left out in r²SCAN+U, and one of them might lower the mixture.", "The ground state's moments on plutonium are the spins alone, without the orbital moments that spin–orbit coupling brings. The real moments on plutonium, and their order, may be quite different, or they may vanish.", "The magnetic order is undecided, since the lowest states are too close to rank with confidence. The spins lie 7.8 Å or more apart and hardly couple, so they would be paramagnetic at all but the lowest temperatures.", "The electrons with a U may settle in several states, and this is the lowest that a search found in this cell."]}, "run_times": {"this_property": ["r²SCAN+U single point with electric field gradients (15 atoms, 100 k-points, spin-polarised): 32 s on 16 vCPUs (Intel Xeon).", "r²SCAN+U single point (15 atoms, 100 k-points, spin-polarised): 35 s on 16 vCPUs (Intel Xeon).", "Together these used 18 vCPU-minutes."]}}